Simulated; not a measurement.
{"formula": "K3NaPu2O9", "space_group": "P-3m1", "property": "magnetic ground state among collinear orders", "method": {"name": "r²SCAN+U (U = 1 eV on Pu)", "program": "dft", "known_error": "Our tests don't give its error for the magnetic order of a compound of Np or Pu, and it can choose the wrong order, or give one to a crystal that really has none."}, "notes": ["The moments are spins alone, and a site's is that within a sphere whose radius is about 0.4 of its atom's shortest bond.", "A label such as O2 counts that element's sites, in the structure's order.", "The values with spin–orbit coupling rest on a further run, with no atom moved and the spins started along c. All the others leave it out. A small change in an actinide's spin doesn't show that the coupling matters little.", "The moments on plutonium are the spins alone, without the orbital moment, which opposes the spin and is usually as large or larger. The real moments on plutonium, and their order, may be quite different, or they may vanish.", "With spin–orbit coupling a gap in r²SCAN+U is usually too narrow, so it needn't be nearer the real one than the gap without."], "caution": "Some of these results are doubtful; see the notes after them.", "values": {"magnetic_order": "antiferromagnetic", "kind_of_order_is_decided_in_this_method": true, "net_moment_μB_per_formula_unit": 0.0, "site_moments_μB": {"Pu": [1.29, -1.29], "O2": [0.11, -0.11]}, "with_spin_orbit": {"sizes_of_spin_moments_μB": {"Pu": 1.18}}, "without_it_on_the_same_k_points": {"sizes_of_spin_moments_μB": {"Pu": 1.29}}, "list_of_orders": [{"order": "the ground state's order (spins opposed in all of the Pu–Pu pairs at 4.21 Å and all at 6.06 Å)", "energy_meV_per_magnetic_atom": -38}, {"order": "spins opposed in all of the Pu–Pu pairs at 4.21 Å and none at 6.06 Å", "energy_meV_per_magnetic_atom": -38}, {"order": "spins opposed in 2/3 of the Pu–Pu pairs at 4.21 Å and 2/3 at 6.06 Å", "energy_meV_per_magnetic_atom": -26}, {"order": "spins opposed in 2/3 of the Pu–Pu pairs at 4.21 Å and 1/3 at 6.06 Å", "energy_meV_per_magnetic_atom": -26}, {"order": "parallel spins", "energy_meV_per_magnetic_atom": 0}]}, "structure": {"cell": {"a": 5.977, "c": 7.397}, "sites": [["K", "1a", 0, 0, 0], ["K", "2d", "1/3", "2/3", 0.3503], ["Na", "1b", 0, 0, 0.5], ["Pu", "2d", "1/3", "2/3", 0.837], ["O", "3e", 0.5, 0, 0], ["O", "6i", 0.1818, 0.8182, 0.6896]], "relaxed_in": "r²SCAN+U (U = 1 eV on Pu)", "starting_structure": "a calculated one from the Alexandria database"}, "ground_state": {"method": "r²SCAN+U", "program": "dft", "energy_above_hull_meV_per_atom": 70}, "notes_on_the_results": {"notes": ["By their coarse meshes of k-points, the list's energies can be several meV off.", "Spins are opposed in all of the Pu–Pu pairs at 4.21 Å and in none at 5.98 Å. The spins form alternating (001) layers, 2.4 to 5.0 Å apart. The pairs that O bridges at over 140° are Pu–O–Pu at 4.21 Å (180°), all opposed.", "This is the lowest state found from nine collinear starts. The list's distances and energies, per Pu, are from rougher runs with fewer k-points, on the structure relaxed from parallel spins. With the full k-points, and relaxed only where that promised a gain, this state lies 38 meV per Pu below parallel spins. Relaxing this order promised next to no gain, so its structure is the one to which the parallel start relaxed. The list leaves out further states, from −13.2 up.", "The electrons with a U may settle in several states, and this is the lowest that a search found in this cell."]}}